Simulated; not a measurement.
{"material": "amorphous SiO₂/largely crystalline HfO₂ with an oxide layer of 75% Tc and 25% Zr", "family": "dipole layers between amorphous silica and largely crystalline hafnia", "design": {"dopant": "Tc", "codopant": "Zr", "share": 25}, "added_cations_1e14_per_cm2": {"Tc": 5.44, "Zr": 1.81}, "method": "Learned potentials made this structure. NEP89 quenched the two films, and PET-MAD relaxed them, and then, with every mass set to 25 u, melted the middle of the stack at 5000 K, held it at 3200 K for 4.5 ps, cooled it to 1400 K in 9 ps and then to 100 K, and relaxed it. r²SCAN at 500 eV (PAW, Γ point, dipole correction) then relaxed it for up to 12 steps, towards 0.12 eV/Å. Atoms tagged 0 stayed where the potentials put them, and those tagged 2 moved as one body. The undoped stacks' and crystalline oxides' values were calculated beforehand in the DFT code, with the same PAW files. A threshold shift is the vacuum step of a blank, which is the same stack with a layer of HfO₂, less this stack's. In trials with Tc alone, no chain of bonds joined the silica to the hafnia in 8 of 11 cells. The shift of such a cell is that of two separate faces with the oxide between them, and not of a bonded gate stack.", "check_against_measurements": "This method missed its check: for six elements, differences between mean shifts were 0.32 V off, where 0.25 was allowed and predicting no change gives 0.44. That supports a large change's direction, and not its size. The other quantities are unchecked. No measured shift was compared for Tc. No measured shift was compared for Zr.", "limits": "There is no silicon channel, gate metal or fixed charge, and the layer was put at the interface by hand. The potentials have no explicit long-range electrostatics. PET-MAD's energies favour large dipoles more than r²SCAN's do, so it probably exaggerates differences between layers. The slab's free faces can set its gap. The melt's height is fixed by an assumed volume for each oxide, which the added thickness mostly repeats.", "note": "This is one small glass. Its step scatters from glass to glass by 0.6 to 1.2 V, depending on the layer, so only the mean of many is a prediction. A state's shares are as the DFT code divides it among the atoms, and another division would give other shares.", "zero_of_the_shifts": "The blank only adds HfO₂ to HfO₂, which should shift nothing, yet its vacuum step lies 0.26 ± 0.05 V from that of the stack with no layer, for an unknown cause. So the zero of these shifts is unsure by about that much, and those from the blank were mostly more negative than the measured ones. This layer's mean shift is negative from the blank and positive from the stack with no layer, so the calculation doesn't show which way it moves a threshold.", "r2SCAN": {"vacuum_step_hafnia_less_silica_eV": -0.323, "slab_gap_eV": 1.12, "highest_filled_state_shares": {"O": 0.95, "Si": 0.0, "Hf": 0.05, "Zr": 0.0, "Tc": 0.0}, "lowest_empty_state_shares": {"O": 0.49, "Si": 0.0, "Hf": 0.01, "Zr": 0.01, "Tc": 0.49}, "threshold_shift_V": -1.506, "largest_force_left_eV_per_angstrom": 0.098, "dopants": {"Tc": {"effective_coordination_number": 3.9, "oxygen_bond_angstrom": 1.719, "share_of_its_oxygens_on_Si": 0.12, "share_of_its_oxygens_on_Hf": 0.28}, "Zr": {"effective_coordination_number": 5.22, "oxygen_bond_angstrom": 2.059, "share_of_its_oxygens_on_Si": 0.08, "share_of_its_oxygens_on_Hf": 0.58}}, "Si_O_Si_bridges": 46, "oxygens_on_one_Si": 4, "O_O_bonds": 0}, "structure_from_the_learned_potentials": {"cell_angstrom": [10.5, 10.5, 31.0], "elements": "O O Si O O Si O O O O Si Si O Si O O Si Si Si O Si O O O Si Si O O O O Si Si O O O O Si O O O O O Si O Si Si O Si O O O O Si O O O O O O O O Si O Si Si Si O O Si O O O O O Hf O O O O O O Hf Hf Hf Hf O Hf Hf O O O O O O O Hf O Hf O O O O O O Hf O Hf Hf O O Hf O Hf O O O O O Hf Hf Hf O O Hf O O O Hf O O O Hf Hf O O Hf O O O O Hf Hf O O O O O O O O Zr O Tc O O O Tc O Tc Tc O O O Zr Tc O O O Tc O O O O O O O O", "tags": "100111001101111001110010100101000110100000010100001100010110011111110101211221212111122111112222212112211222112221221111111122221112212212112222111111111111111111111111111111111", "positions_angstrom": [[9.312, 6.948, 12.068], [4.109, 6.675, 7.19], [1.584, 4.051, 7.713], [9.236, 9.581, 11.853], [5.309, 5.839, 10.937], [2.698, 3.477, 10.214], [2.352, 7.379, 5.437], [8.678, 5.124, 7.33], [2.563, 1.95, 9.741], [8.912, 3.423, 9.438], [1.629, 8.667, 6.158], [8.32, 5.782, 12.728], [5.352, 5.778, 18.45], [1.685, 8.594, 9.384], [6.503, 10.143, 11.854], [1.655, 8.47, 7.784], [7.398, 9.168, 8.246], [2.884, 8.095, 11.894], [7.978, 10.418, 11.162], [2.523, 3.716, 11.811], [3.836, 0.393, 6.015], [2.869, 3.189, 7.245], [1.275, 8.244, 12.385], [0.127, 3.354, 7.549], [5.156, 6.013, 12.518], [7.943, 5.652, 5.966], [7.91, 9.407, 5.146], [0.207, 8.344, 10.054], [6.96, 10.434, 7.326], [2.724, 7.699, 10.302], [5.672, 6.67, 7.61], [6.789, 10.482, 5.705], [5.194, 10.15, 5.465], [2.28, 10.083, 9.512], [3.767, 9.467, 12.057], [5.534, 3.272, 6.372], [10.247, 8.263, 11.639], [0.074, 8.82, 5.67], [6.182, 8.06, 8.306], [6.534, 6.389, 6.279], [7.602, 4.289, 5.094], [2.514, 9.981, 5.763], [3.943, 3.288, 6.016], [4.709, 0.494, 10.138], [9.007, 8.393, 5.872], [4.924, 0.052, 11.684], [3.984, 0.674, 7.621], [2.973, 6.073, 6.184], [8.116, 2.613, 6.997], [3.692, 1.853, 5.261], [8.414, 4.353, 11.868], [1.66, 4.336, 9.329], [9.042, 3.619, 7.845], [3.614, 4.779, 5.362], [7.008, 1.477, 5.061], [3.88, 7.047, 12.686], [8.846, 6.849, 5.319], [6.693, 0.272, 17.382], [6.509, 3.452, 10.392], [8.65, 8.45, 7.47], [5.913, 5.393, 8.578], [3.401, 0.687, 9.174], [8.225, 1.57, 11.201], [8.052, 3.167, 10.778], [3.078, 4.03, 13.302], [5.517, 4.629, 9.915], [4.594, 4.64, 13.222], [4.148, 3.88, 9.699], [7.038, 2.917, 5.831], [7.84, 9.787, 9.665], [1.665, 5.462, 6.935], [2.92, 2.799, 14.377], [0.484, 6.043, 25.933], [5.901, 0.638, 20.49], [2.59, 4.234, 21.806], [8.124, 7.784, 23.924], [5.403, 0.789, 24.119], [1.67, 6.039, 21.344], [8.168, 2.532, 25.878], [1.449, 9.631, 21.409], [0.478, 2.543, 25.938], [6.239, 9.28, 19.911], [2.951, 7.955, 21.65], [10.393, 5.845, 20.403], [5.624, 6.166, 20.754], [0.476, 9.546, 25.939], [6.876, 4.284, 25.506], [8.195, 7.753, 21.824], [4.613, 7.961, 20.529], [9.323, 9.719, 22.204], [4.631, 1.292, 12.754], [6.092, 4.247, 20.554], [8.124, 4.281, 23.92], [8.168, 9.529, 25.884], [5.403, 4.289, 24.116], [1.626, 7.794, 25.51], [0.153, 0.791, 24.122], [2.529, 0.765, 21.91], [2.874, 7.8, 23.923], [3.962, 2.578, 22.312], [9.133, 2.469, 22.34], [8.124, 0.78, 23.926], [5.403, 7.792, 24.118], [6.512, 2.41, 22.278], [7.723, 0.81, 21.762], [0.151, 7.793, 24.123], [4.288, 2.539, 24.405], [6.874, 7.784, 25.509], [6.786, 9.285, 21.893], [3.359, 1.182, 20.131], [1.624, 0.794, 25.513], [8.173, 6.028, 25.879], [9.539, 2.538, 24.407], [3.369, 0.286, 15.328], [5.727, 2.537, 25.933], [2.919, 9.545, 25.883], [7.897, 2.226, 20.163], [10.112, 7.532, 15.853], [7.79, 3.981, 21.856], [1.988, 2.394, 19.22], [9.39, 2.915, 19.13], [1.53, 2.547, 21.61], [0.115, 3.258, 15.228], [10.188, 9.805, 20.251], [2.875, 4.292, 23.92], [2.924, 6.044, 25.874], [2.922, 2.547, 25.881], [9.541, 6.038, 24.407], [3.822, 4.698, 16.447], [10.212, 6.384, 18.331], [4.061, 6.019, 22.173], [9.537, 9.54, 24.41], [6.873, 0.784, 25.51], [8.828, 4.603, 20.188], [5.731, 6.037, 25.93], [4.291, 6.04, 24.401], [9.473, 6.001, 22.262], [0.153, 4.288, 24.122], [2.252, 0.23, 17.987], [3.832, 9.63, 22.338], [1.629, 4.291, 25.508], [4.287, 9.541, 24.408], [5.726, 9.537, 25.936], [2.874, 0.798, 23.926], [6.937, 6.054, 22.194], [2.077, 5.001, 14.174], [4.685, 9.306, 18.305], [9.166, 1.332, 17.5], [9.837, 7.802, 20.476], [5.359, 3.058, 18.197], [5.152, 2.462, 20.641], [0.265, 1.292, 19.588], [9.636, 7.767, 17.441], [8.686, 9.856, 15.673], [6.624, 4.712, 16.17], [10.386, 9.193, 18.173], [4.65, 1.113, 14.629], [7.951, 7.849, 17.514], [1.682, 3.858, 15.711], [2.961, 9.171, 18.073], [5.963, 0.042, 14.744], [8.8, 5.377, 14.221], [6.73, 6.282, 12.939], [8.541, 3.97, 15.592], [8.002, 0.704, 16.403], [7.113, 7.422, 20.068], [2.633, 8.31, 16.675], [5.159, 2.419, 15.577], [5.283, 4.509, 17.29], [7.827, 2.088, 15.246], [8.228, 10.07, 19.902], [1.272, 5.232, 16.551], [2.335, 8.243, 19.419], [0.696, 3.972, 19.471], [3.4, 3.788, 20.022], [2.105, 2.779, 17.095], [9.004, 3.951, 17.434]]}, "structure_after_r2SCAN": {"cell_angstrom": [10.5, 10.5, 31.0], "elements": "O O Si O O Si O O O O Si Si O Si O O Si Si Si O Si O O O Si Si O O O O Si Si O O O O Si O O O O O Si O Si Si O Si O O O O Si O O O O O O O O Si O Si Si Si O O Si O O O O O Hf O O O O O O Hf Hf Hf Hf O Hf Hf O O O O O O O Hf O Hf O O O O O O Hf O Hf Hf O O Hf O Hf O O O O O Hf Hf Hf O O Hf O O O Hf O O O Hf Hf O O Hf O O O O Hf Hf O O O O O O O O Zr O Tc O O O Tc O Tc Tc O O O Zr Tc O O O Tc O O O O O O O O", "tags": "100111001101111001110010100101000110100000010100001100010110011111110101211221212111122111112222212112211222112221221111111122221112212212112222111111111111111111111111111111111", "positions_angstrom": [[9.348, 6.987, 11.952], [4.109, 6.675, 7.19], [1.584, 4.051, 7.713], [9.28, 9.621, 11.827], [5.118, 5.771, 10.886], [2.765, 3.442, 10.136], [2.352, 7.379, 5.437], [8.678, 5.124, 7.33], [2.525, 1.918, 9.708], [8.906, 3.436, 9.432], [1.629, 8.667, 6.158], [8.365, 5.845, 12.632], [5.568, 6.042, 18.102], [1.72, 8.584, 9.378], [6.54, 10.146, 11.824], [1.655, 8.47, 7.784], [7.398, 9.168, 8.246], [2.918, 8.113, 11.875], [8.011, 10.432, 11.142], [2.682, 3.723, 11.717], [3.836, 0.393, 6.015], [2.869, 3.189, 7.245], [1.31, 8.298, 12.347], [0.127, 3.354, 7.549], [5.169, 6.031, 12.46], [7.943, 5.652, 5.966], [7.91, 9.407, 5.146], [0.235, 8.376, 10.023], [6.96, 10.434, 7.326], [2.742, 7.672, 10.294], [5.672, 6.67, 7.61], [6.789, 10.482, 5.705], [5.194, 10.15, 5.465], [2.346, 10.05, 9.526], [3.818, 9.476, 12.004], [5.534, 3.272, 6.372], [10.29, 8.308, 11.603], [0.074, 8.82, 5.67], [6.182, 8.06, 8.306], [6.534, 6.389, 6.279], [7.602, 4.289, 5.094], [2.514, 9.981, 5.763], [3.943, 3.288, 6.016], [4.747, 0.537, 10.113], [9.007, 8.393, 5.872], [4.968, 0.068, 11.648], [3.984, 0.674, 7.621], [2.973, 6.073, 6.184], [8.116, 2.613, 6.997], [3.692, 1.853, 5.261], [8.489, 4.352, 11.878], [1.713, 4.346, 9.316], [9.042, 3.619, 7.845], [3.614, 4.779, 5.362], [7.008, 1.477, 5.061], [3.916, 7.077, 12.677], [8.846, 6.849, 5.319], [7.073, 0.158, 17.276], [6.537, 3.508, 10.454], [8.65, 8.45, 7.47], [5.913, 5.393, 8.578], [3.422, 0.681, 9.168], [8.243, 1.586, 11.191], [8.078, 3.184, 10.789], [3.185, 4.038, 13.214], [5.498, 4.592, 9.882], [4.688, 4.669, 13.229], [4.222, 3.721, 9.553], [7.038, 2.917, 5.831], [7.862, 9.787, 9.654], [1.665, 5.462, 6.935], [2.97, 2.801, 14.254], [0.789, 6.329, 25.582], [6.135, 0.877, 20.188], [2.919, 4.527, 21.488], [8.429, 8.07, 23.573], [5.709, 1.075, 23.768], [1.93, 6.277, 21.078], [8.474, 2.818, 25.528], [1.794, 9.89, 20.948], [0.784, 2.829, 25.587], [6.524, 9.574, 19.525], [3.252, 8.208, 21.313], [10.684, 6.118, 20.091], [5.934, 6.474, 20.415], [0.782, 9.832, 25.588], [7.181, 4.569, 25.155], [8.494, 8.059, 21.469], [4.935, 8.276, 20.241], [9.655, 9.996, 21.842], [4.685, 1.308, 12.708], [6.364, 4.554, 20.229], [8.429, 4.567, 23.57], [8.474, 9.815, 25.534], [5.708, 4.574, 23.765], [1.931, 8.08, 25.159], [0.459, 1.077, 23.771], [2.873, 1.005, 21.545], [3.179, 8.086, 23.572], [4.261, 2.84, 21.956], [9.414, 2.762, 21.946], [8.429, 1.066, 23.575], [5.708, 8.078, 23.767], [6.791, 2.698, 21.943], [7.991, 1.078, 21.434], [0.457, 8.079, 23.772], [4.593, 2.825, 24.054], [7.18, 8.07, 25.158], [7.104, 9.57, 21.549], [3.635, 1.464, 19.744], [1.929, 1.079, 25.162], [8.478, 6.314, 25.528], [9.844, 2.824, 24.056], [3.182, 0.248, 15.097], [6.032, 2.823, 25.582], [3.225, 9.831, 25.532], [8.056, 2.504, 19.786], [10.617, 7.745, 15.467], [8.047, 4.279, 21.54], [2.207, 2.716, 19.017], [9.596, 3.18, 18.856], [1.846, 2.827, 21.202], [0.094, 3.213, 14.944], [10.471, 10.06, 19.877], [3.18, 4.578, 23.569], [3.23, 6.33, 25.523], [3.227, 2.833, 25.531], [9.846, 6.324, 24.056], [3.88, 4.759, 16.341], [10.526, 6.61, 17.987], [4.354, 6.289, 21.813], [9.842, 9.826, 24.06], [7.178, 1.07, 25.159], [9.1, 4.878, 19.878], [6.036, 6.323, 25.579], [4.597, 6.326, 24.05], [9.758, 6.291, 21.922], [0.458, 4.574, 23.771], [2.404, 0.076, 17.736], [4.114, 9.905, 21.995], [1.934, 4.577, 25.157], [4.592, 9.827, 24.058], [6.031, 9.823, 25.586], [3.18, 1.084, 23.576], [7.223, 6.369, 21.855], [2.117, 4.998, 13.997], [4.939, 9.404, 17.948], [9.442, 1.497, 17.154], [10.132, 8.066, 20.111], [5.64, 3.274, 17.978], [5.464, 2.737, 20.28], [0.487, 1.577, 19.251], [9.936, 7.902, 16.989], [8.926, 10.024, 15.299], [6.61, 4.778, 15.788], [10.461, 9.388, 17.782], [4.579, 1.008, 14.574], [8.257, 7.796, 16.876], [1.636, 3.834, 15.472], [3.232, 9.099, 17.761], [5.805, -0.15, 14.702], [8.851, 5.537, 14.138], [6.766, 6.318, 12.737], [8.565, 4.012, 15.356], [8.238, 0.76, 16.194], [7.416, 7.729, 19.691], [2.956, 8.227, 16.355], [5.063, 2.238, 15.624], [5.408, 4.694, 17.057], [7.747, 2.102, 15.105], [8.522, 10.383, 19.584], [1.24, 5.21, 16.302], [2.64, 8.153, 19.118], [0.93, 4.279, 19.112], [3.68, 4.097, 19.676], [2.123, 2.801, 16.827], [9.045, 4.144, 17.154]]}, "run_times": ["melt and quench of 2 cells with the learned potential PET-MAD, 64 runs (177 atoms): 2,389 to 5,946 s each on 4 vCPUs (AMD EPYC, Intel Xeon).", "r²SCAN relaxation, 128 runs (177 atoms): 175 to 1,146 s each on 16 vCPUs (AMD EPYC, Intel Xeon).", "HSE06 single point, 2 runs (177 atoms): 829 to 1,433 s each on 16 vCPUs (AMD EPYC, Intel Xeon)."]}